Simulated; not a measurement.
{"formula": "C18H12N6O4Zn", "space_group": "C2", "property": "Seebeck coefficient against doping and temperature", "of": {"carriers": "electrons"}, "method": {"name": "Boltzmann equation at a constant relaxation time, on HSE06's bands with spin–orbit coupling, as our own script fitted them to its levels and r²SCAN's", "program": "The DFT code and BoltzTraP2 26.3.1", "known_error": "In our only tests with gaps over 1 eV in r²SCAN, on three oxides and TiCoSb, whose gaps reach 2.2 eV, it fell short of all 14 measured coefficients, typically by a third."}, "notes": ["BoltzTraP2 interpolated the bands from 156 k-points that symmetry leaves distinct, and misses further points near the edges by about 3 meV.", "Each mass is that of one parabolic band with as many electrons and the same conductivity or Seebeck coefficient.", "The values without an axis are for grains of all orientations side by side. In so low a symmetry the axes are the conductivity's principal ones, which are found anew at each doping and temperature.", "While one sign of carrier conducts, the coefficient depends on how the relaxation time changes with energy, and not on its length. The second set of values has scattering in proportion to the density of states, which in doped crystals missed measurements by more, nearly always falling short, and sometimes had the wrong sign.", "The highest power factor is sought among the dopings of 10¹⁷ to 10²¹ per cm³ that give the coefficient the carriers' own sign, and leave the Fermi level within 0.5 eV of the gap.", "Doping only moves the Fermi level in the static crystal's bands, which is crude at 10²¹ per cm³. Phonon drag and polarons are left out, and whether the crystal can be so doped or so heated isn't calculated.", "The remaining notes are on the crystal's structure and ground state.", "The gap in r²SCAN+rVV10 is typically 20 to 30% too narrow, by our tests."], "caution": "Some of these results are doubtful; see the notes after them.", "structure": {"cell": {"a": 13.06, "b": 7.882, "c": 8.172, "beta": 94.35}, "sites": [["Zn", "2a", 0, -0.001, 0], ["C", "4c", 0.0907, 0.2446, 0.2424], ["C", "4c", 0.0887, 0.8967, 0.7168], ["C", "4c", 0.1166, 0.5906, 0.6458], ["C", "4c", 0.1183, 0.7614, 0.6012], ["C", "4c", 0.1314, 0.4655, 0.5309], ["C", "4c", 0.1404, 0.8066, 0.4428], ["C", "4c", 0.1469, 0.5144, 0.3709], ["C", "4c", 0.1545, 0.6835, 0.326], ["C", "4c", 0.1964, 0.3883, 0.1051], ["O", "4c", 0.0603, 0.8422, 0.8549], ["O", "4c", 0.0907, 0.0477, 0.6753], ["N", "4c", 0.1036, 0.1636, 0.1051], ["N", "4c", 0.148, 0.3874, 0.2479], ["N", "4c", 0.1714, 0.2539, 0.0174], ["H", "4c", 0.0385, 0.2057, 0.3318], ["H", "4c", 0.1013, 0.5569, 0.7701], ["H", "4c", 0.13, 0.3324, 0.5646], ["H", "4c", 0.1422, 0.9398, 0.4114], ["H", "4c", 0.1674, 0.7179, 0.2008], ["H", "4c", 0.2483, 0.4878, 0.0736]], "relaxed_in": "r²SCAN+rVV10", "starting_structure": "a measured one from the Crystallography Open Database"}, "values": {"net_doping_per_cm3": [1e+18, 1e+19, 1e+20, 1e+21], "seebeck_coefficient_microvolt_per_K": {"300 K": [-697, -499, -301, -100], "600 K": [-740, -542, -343, -140], "900 K": [-763, -564, -366, -163]}, "seebeck_coefficient_with_scattering_by_density_of_states_microvolt_per_K": {"300 K": [-661, -463, -266, -75], "600 K": [-724, -526, -327, -130], "900 K": [-759, -561, -362, -164]}, "seebeck_coefficient_by_axis_microvolt_per_K": {"best conducting": {"300 K": [-704, -506, -307, -106], "600 K": [-743, -545, -346, -142], "900 K": [-763, -565, -366, -162]}, "second": {"300 K": [-686, -488, -291, -102], "600 K": [-737, -539, -340, -140], "900 K": [-763, -565, -366, -166]}, "third": {"300 K": [-701, -502, -301, -83], "600 K": [-738, -539, -340, -136], "900 K": [-760, -562, -363, -158]}}, "conductivity_over_relaxation_time_1e18_per_ohm_m_s": {"300 K": [0.0037, 0.037, 0.36, 2.9], "600 K": [0.0022, 0.022, 0.21, 1.8], "900 K": [0.0015, 0.015, 0.15, 1.3]}, "conductivity_over_relaxation_time_by_axis_1e18_per_ohm_m_s": {"best conducting": {"300 K": [0.0051, 0.051, 0.5, 4.1], "600 K": [0.0031, 0.031, 0.31, 2.6], "900 K": [0.0022, 0.022, 0.21, 1.8]}, "second": {"300 K": [0.0038, 0.038, 0.37, 2.9], "600 K": [0.0021, 0.021, 0.21, 1.7], "900 K": [0.0014, 0.014, 0.14, 1.2]}, "third": {"300 K": [0.0023, 0.023, 0.22, 1.6], "600 K": [0.0013, 0.013, 0.13, 1.0], "900 K": [0.00091, 0.0091, 0.089, 0.74]}}, "fermi_level_above_the_conduction_band_bottom_eV": {"300 K": [-0.16, -0.1, -0.04, 0.04], "600 K": [-0.37, -0.25, -0.13, 0.0], "900 K": [-0.6, -0.42, -0.24, -0.04]}, "conductivity_mass_in_electron_masses": {"300 K": [7.6, 7.6, 7.8, 9.7], "600 K": [13, 13, 13, 16], "900 K": [19, 19, 19, 22]}, "seebeck_mass_in_electron_masses": {"300 K": [4.9, 4.8, 4.8, 3.6], "600 K": [3.4, 3.4, 3.3, 2.8], "900 K": [2.7, 2.7, 2.6, 2.3]}, "highest_power_factor_over_relaxation_time_1e10_W_per_m_K2_s": {"300 K": 4.4, "600 K": 4.0, "900 K": 3.6}, "doping_at_that_power_factor_per_cm3": {"300 K": 4e+20, "600 K": 5e+20, "900 K": 7e+20}, "seebeck_coefficient_at_that_power_factor_microvolt_per_K": {"300 K": -188, "600 K": -199, "900 K": -201}, "gap_of_these_bands_eV": 4.39}, "ground_state": {"method": "r²SCAN+rVV10", "program": "dft", "energy_above_hull_meV_per_atom": 240, "magnetic_order": "none"}, "notes_on_the_results": {"notes": ["The electrons are so heavy that they may hop rather than move in bands, which the calculation assumes.", "The bands are r²SCAN's, corrected by a fit to HSE06's own levels at 61 k-points. Near the edges the fit misses a point that is left out of it by about 20 meV, on average.", "The bands have a gap of 4.39 eV, against a gap of 3.63 eV in r²SCAN with spin–orbit coupling.", "Within 0.3 eV of their bottom, the conduction bands have minima at the zone-boundary point k = (1, 0, −0.5) (one valley) and at the zone-boundary point k = (0.5, 0.5, −0.5) (one valley, 0.16 eV higher). Here k is in the reciprocal axes of the conventional cell. Near the valence band's top the fit misses one of HSE06's own levels by 72 meV. Valleys with a barrier of under 15 meV between them count as one.", "The remaining notes are on the crystal's structure and ground state.", "Its volume ends 5% smaller than in the measured structure from which it began. The calculation leaves out thermal and zero-point expansion."]}, "run_times": {"this_property": ["r²SCAN single point (41 atoms, 24 k-points): 23 s on 4 vCPUs (AMD EPYC).", "r²SCAN single point (41 atoms, 90 k-points): 21 s on 16 vCPUs (AMD EPYC).", "r²SCAN single point with band energies, 2 runs (41 atoms, 24 k-points): 12 s (bands at 21 k-points) and 20 s (bands at 43 k-points) on 16 vCPUs (AMD EPYC).", "r²SCAN+SOC single point with band energies, 5 runs (41 atoms, 24 k-points): from 29 s (bands at 7 k-points) to 91 s (bands at 82 k-points) on 16 vCPUs (Intel Xeon), summing to 5.2 min.", "Gaussian-process model of a hybrid's correction to the bands, 5 runs: 1 to 6 s each on 4 vCPUs (Intel Xeon), summing to 15 s.", "HSE06+SOC single point with band energies, 5 runs (41 atoms, 16 k-points, light settings): from 2.5 min (bands at 12 k-points) to 4.9 min (bands at 9 k-points) on 32 vCPUs, summing to 19 min.", "BoltzTraP2, band interpolation and Boltzmann transport (41 atoms, 28 bands, 156 irreducible k-points): 10 s on 4 vCPUs (Intel Xeon).", "BoltzTraP2, band interpolation and search for valleys (41 atoms, 28 bands, 156 irreducible k-points): 3 s on 4 vCPUs (Intel Xeon).", "Together these used 12 vCPU-hours."]}}